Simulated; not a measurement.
{"formula": "SrCa4O5", "space_group": "C2/m", "property": "point defect", "of": {"defect": "interstitial Sr"}, "method": {"name": "r²SCAN supercell at one k-point, searched from several starting structures in PBEsol, corrected for its size, and set against HSE06's band edges", "program": "VASP 6.6.1, with our DFT code for the band edges and the permittivity, and pydefect 0.10.1 for the correction"}, "notes": ["Charges from +2 to 0 were calculated, in a supercell of 80 atoms whose images lie 10.9 Å apart. There, at one mean-value k-point, away from Γ, VASP relaxed seven defect structures with PBEsol, and then, with r²SCAN, the best at each charge that the defect held. A relaxation stops, often at its first step in the second functional, once it is predicted to gain under 4 meV more in the first or 8 meV in the second, and that gain is counted. One that runs out of steps may have up to 50 meV left. The size correction (after Kumagai and Oba) uses a static permittivity of 15.0 to 16.1 by axis.", "Only its likeliest places were calculated, so a lower one may have been missed. Only the nearest neighbours are listed, so longer bonds may be left out. HSE06 often makes so wide a gap too narrow, by a few tenths of an eV or, in the widest, by over 2 eV, so levels may lie further from one edge or both than is given, and one just inside the true gap may be missed. The edges' error also passes into the formation energies of charged states, and of those with a shallow or localised carrier.", "The remaining notes are on the crystal's structure and ground state.", "The gap in r²SCAN is typically 20 to 30% too narrow, by our tests."], "caution": "Some of these results are doubtful; see the notes after them.", "structure": {"cell": {"a": 11.429, "b": 3.44, "c": 8.452, "beta": 119.49}, "sites": [["Sr", "2a", 0, 0, 0], ["Ca", "4i", 0.1979, 0, 0.7962], ["Ca", "4i", 0.399, 0, 0.5952], ["O", "2c", 0, 0, 0.5], ["O", "4i", 0.2039, 0, 0.3082], ["O", "4i", 0.3951, 0, 0.1074]], "relaxed_in": "r²SCAN", "starting_structure": "a calculated one from the Alexandria database"}, "values": {"host_band_gap_eV": 5.16, "stable_charges": [2, 1, 0], "further_charges_may_be_stable": true, "transition_levels": [{"charges": "+2/+1", "above_valence_band_eV": 4.26, "below_conduction_band_eV": 0.91}, {"charges": "+1/0", "above_valence_band_eV": 4.78, "below_conduction_band_eV": 0.38}], "formation_energy_with_fermi_level_at_valence_band_top_eV": {"+2": -0.34, "+1": 3.92, "0": 8.71}, "formation_energy_with_fermi_level_in_mid_gap_eV": 4.83, "growth_for_these_energies": {"favours_the_defect": "most", "chemical_potentials_from_elements_at_0_K_eV": {"Sr": 0.0}, "in_equilibrium_with": ["the phases into which the crystal would decompose, in its place", "elemental Sr"]}, "opposite_growth": {"chemical_potentials_from_elements_at_0_K_eV": {"Sr": -4.85}, "in_equilibrium_with": ["the phases into which the crystal would decompose, in its place", "O₂ gas at 1000 K and 1 bar", "solid SrO from the Materials Project"], "adds_to_formation_energy_eV": 4.85}, "unpaired_electrons": {"+2": 0, "+1": 1, "0": 0}, "capture_of_a_carrier": {"charge_before": 1, "captures": "hole", "zero_phonon_line_eV": 4.26, "relaxation_energy_eV": 0.97, "mean_phonon_energy_meV": 52, "huang_rhys_factor": 18.7, "classical_barrier_to_nonradiative_capture_eV": 2.79, "emission_peak_if_radiative_eV": 3.29, "emission_width_at_300_K_eV": 0.6}}, "ground_state": {"method": "r²SCAN", "program": "our DFT code", "energy_above_hull_meV_per_atom": 20, "magnetic_order": "none"}, "notes_on_the_results": {"notes": ["Aligned by the mean electrostatic potential, HSE06's valence-band top lies 0.73 eV below r²SCAN's, and its conduction-band bottom 0.37 eV above r²SCAN's, whose gap is 4.06 eV with the supercell's settings. Unless it is said below, a deep level stays put while those edges move, so its depth changes by that edge's shift.", "At a charge of +2, it has 4 O at 2.22 to 2.25 Å and 4 Ca at 2.62 to 2.66 Å. At a charge of +1, with one unpaired electron and 71% of the atoms' spin on three Sr and two Ca, it has 4 O at 2.24 to 2.29 Å and 4 Ca at 2.60 to 2.65 Å. At a charge of 0, it has 4 O at 2.28 to 2.33 Å and 4 Ca at 2.56 to 2.62 Å.", "These energies put the crystal 20 meV per atom above its competing phases of other formulas, which is within the functional's error, so it is taken as level with them, which narrows the chemical potentials' range or fixes them.", "At a charge of +1 the defect can capture a hole from the valence-band top, which frees 4.26 eV. The atoms then move, by 2.5 amu^½ Å in mass-weighted distance, and give 0.97 eV to phonons, so the emission peaks at 3.29 eV. Of that relaxation, 0.35 eV is the correction for the cell's size, mostly for the ions' polarisation beyond it. The motion and its forces are only those within the cell. By the forces that set off that motion, the phonons' mean energy is 52 meV, and so the Huang–Rhys factor is 19. That makes the band 0.53 eV wide at half its height in the cold, and 0.60 eV at 300 K. The two states' parabolas cross 2.8 eV up, which is the classical barrier to capture without light. Any error in HSE06's gap passes into these energies. Stiff modes rule the phonons' mean energy, so the Huang–Rhys factor is a lower bound. The hole is taken from its band's edge, though by this method it first traps itself in this crystal, by 0.26 eV, which would lower the zero-phonon line by as much. In our tests in GaN, this method's emission peaks were 0.15 to 0.9 eV too low.", "No run was made at a negative charge, since the search stops where PBEsol shows no level of the defect's own for more electrons, so such a state isn't ruled out.", "O₂ is taken as no richer than at 1000 K and 1 bar, and all else is at 0 K. With the Fermi level less than 0.17 eV above the valence-band top its energy is below zero, so it would form until it had pushed the Fermi level back."], "on_the_method": {"known_error": "This sort of defect wasn't checked systematically, but donors' levels deeper than 0.1 eV were 0.4 eV from measured ones on average, and anion vacancies' 0.6 eV; formation energies were 0.5 eV off for Schottky and Frenkel pairs, nearly all in halides, and a like calculation of neutral oxygen vacancies was 0.8 eV off."}}, "run_times": {"this_property": ["Our DFT code, r²SCAN single point (10 atoms, 81 k-points): 8 s on 4 vCPUs (AMD EPYC).", "Our DFT code, HSE06 single point (10 atoms, 36 k-points): 27 s on 16 vCPUs (AMD EPYC).", "Our DFT code, r²SCAN single point with band energies (10 atoms, 144 k-points, bands at 4 k-points): 10 s on 4 vCPUs (AMD EPYC).", "Our DFT code, r²SCAN DFPT Γ-point phonons, permittivity and Born charges with their ground state (10 atoms, 81 k-points, further k-points of its own for the field's response): 19 s on 16 vCPUs (AMD EPYC).", "pydefect, finite-size charge corrections, 9 runs: 1 to 3 s each on 4 vCPUs (Intel Xeon), summing to 19 s.", "Its runs, timed or not, include those on the perfect crystal, and any on an element, but not those behind its hull of competing phases."]}}